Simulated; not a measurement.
{"formula": "CsSmSiS4", "space_group": "P2_12_12_1", "property": "surface energy and band edges", "of": {"face": "(0 1 0)", "termination": "half a plane of S, with S at 1.23 Å beneath it as cut"}, "method": {"name": "r²SCAN+rVV10 on a slab", "program": "our DFT code"}, "notes": ["The cut leaves half of one plane on each side, and a face that ends in a whole plane can have very different values.", "The cut breaks 7.1 Cs–S (3.51 to 3.78 Å) and 5.3 Sm–S (2.86 to 3.02 Å) bonds per nm², for the two new faces together.", "The slab is bare and stoichiometric. A learned potential (PET-OMat) chose its cut and starting positions, from which r²SCAN+rVV10 relaxed it, with its middle held.", "The remaining notes are on the crystal's structure and ground state.", "Sm is calculated as trivalent, with its 4f electrons held in the core, so their moment and levels are left out. Its PAW file is pslibrary's, regenerated with an added f projector that was set by agreement with VASP.", "Sm's empty 4f level may really lie below the conduction band, and narrow the gap.", "The gap in r²SCAN+rVV10 is usually too narrow, unless a real 4f level lies inside it."], "caution": "Some of these results are doubtful; see the notes after them.", "structure": {"cell": {"a": 6.378, "b": 6.708, "c": 17.629}, "sites": [["Cs", "4a", -0.0032, 0.0098, 0.0325], ["Sm", "4a", 0.2069, 0.5164, 0.728], ["Si", "4a", 0.2109, 0.0182, 0.3353], ["S", "4a", 0.0517, 0.5147, 0.0933], ["S", "4a", 0.0698, 0.7489, 0.8564], ["S", "4a", 0.1061, 0.246, 0.8482], ["S", "4a", 0.1181, 0.0651, 0.221]], "relaxed_in": "r²SCAN+rVV10", "starting_structure": "a measured one from the Crystallography Open Database", "slab": {"atoms": 84, "thickness_A": 20.1, "surface_cell": {"a": 6.38, "b": 17.63, "gamma": 90.0}}}, "values": {"surface_energy_J_per_m2": null, "ionisation_energy_eV": null, "electron_affinity_eV": null}, "ground_state": {"method": "r²SCAN+rVV10", "program": "our DFT code", "energy_above_hull_meV_per_atom": 0, "magnetic_order_without_4f_moments": "none"}, "notes_on_the_results": {"notes": ["More than 3.5 Å below the face, neighbouring atoms move 0.5 Å against each other as the slab relaxes, so it may no longer be a piece of this crystal. So its figures are unreliable, and none is given as a value."], "on_the_method": {"known_error": "None applies, since it gives no value."}}, "run_times": {"this_property": ["The learned potential PET-OMat, first guess at the structure, which DFT may not use (28 atoms): 7 s on 4 vCPUs (Intel Xeon).", "The learned potential PET-OMat, screening and relaxations of candidate slabs, 4 runs: from 1.9 min (at most 128 atoms, 1 face) to 9.3 min (at most 128 atoms, 14 faces) on 16 vCPUs (AMD EPYC), summing to 18 min.", "Our DFT code, r²SCAN+rVV10 relaxation in a fixed cell (28 atoms, 9 k-points, cell with vacuum, 4 steps): 66 s on 4 vCPUs (Intel Xeon 6975P-C).", "Our DFT code, r²SCAN+rVV10 relaxation in a fixed cell, 6 runs (cell with vacuum): from 25 s (56 atoms, 9 k-points, 2 steps) to 1.7 min (84 atoms, 3 k-points, 6 steps) on 16 vCPUs, summing to 6.0 min.", "Our DFT code, r²SCAN+rVV10 single point, 3 runs (28 atoms): from 32 s (4 k-points, cell with vacuum) to 73 s (12 k-points, cell with vacuum) on 4 vCPUs (Intel Xeon), summing to 2.5 min.", "Our DFT code, r²SCAN+rVV10 single point, 9 runs: from 24 s (28 atoms, 32 k-points) to 2.3 min (84 atoms, 8 k-points, cell with vacuum) on 16 vCPUs (Intel Xeon), summing to 9.8 min.", "Our DFT code, r²SCAN+rVV10 single point with band energies, 3 runs (cell with vacuum): from 1.7 min (56 atoms, 12 k-points, bands at 16 k-points) to 2.9 min (84 atoms, 8 k-points, bands at 10 k-points) on 16 vCPUs (Intel Xeon), summing to 7.4 min.", "Our DFT code, r²SCAN+rVV10 single point with band energies, 2 runs (28 atoms, bands at 1 k-point): 29 s (8 k-points) and 38 s (12 k-points) on 4 vCPUs (Intel Xeon).", "Our DFT code, HSE06 single point with band energies (28 atoms, 8 k-points, bands at 2 k-points): 2.1 min on 32 vCPUs (Intel Xeon).", "Our DFT code, HSE06 single point (28 atoms, 4 k-points, cell with vacuum): 2.7 min on 16 vCPUs (Intel Xeon).", "Our DFT code, HSE06 single point (56 atoms, 2 k-points, cell with vacuum): 34 min on 32 vCPUs (Intel Xeon).", "Together these used 31 vCPU-hours.", "These runs were for 4 cuts of its faces together."]}}